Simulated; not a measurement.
{"formula": "Li3Ti3VO8", "space_group": "C2/m", "property": "effective masses", "method": {"name": "r²SCAN+U without spin–orbit coupling or phonons, as the bare bands' conductivity masses, averaged over each edge's carriers at 300 K", "program": "The DFT code and BoltzTraP2 26.3.1"}, "notes": ["A carrier's mass is the harmonic mean over directions.", "The distance to the next band is the least at one k-point, among the states within 0.1 eV of the edge.", "The masses are averaged over magnetic domains.", "The moments are held in their order, which a real crystal may have lost at 300 K. Another order, even of nearly the same energy, can halve or double a heavy mass.", "These masses can depend strongly on the U, and with the same U two codes differed by a quarter in one of our tests. Real carriers in such a crystal may hop as small polarons, which are left out.", "The remaining notes are on the crystal's structure and ground state.", "In our tests on oxides, the gap in r²SCAN with a U missed measured ones by 0.5 eV on average, and was about as often too wide as too narrow.", "r²SCAN+U can choose the wrong magnetic order, or give one to a crystal that really has none."], "caution": "Some of these results are doubtful; see the notes after them.", "structure": {"cell": {"a": 10.265, "b": 5.924, "c": 5.983, "beta": 125.33}, "sites": [["Li", "2a", 0, 0, 0], ["Li", "4e", 0.25, 0.25, 0], ["Ti", "2c", 0, 0, 0.5], ["Ti", "4f", 0.25, 0.25, 0.5], ["V", "2d", 0, 0.5, 0.5], ["O", "4i", 0.2343, 0, 0.7219], ["O", "4i", 0.25, 0, 0.2662], ["O", "8j", 0.0128, 0.234, 0.2825]], "relaxed_in": "r²SCAN+U (U = 1.4 eV on Ti and 1 eV on V)", "starting_structure": "a calculated one from the Materials Project"}, "values": {"electron_mass_mₑ": 2.5, "electron_masses_by_direction_mₑ": {"at 5° from a": 1.4, "along b": 3.2, "at 5° from the normal to the ab plane": 5.9}, "electron_density_of_states_mass_mₑ": 3.0, "effective_density_of_conduction_states_at_300_K_per_cm3": 1.3e+20, "distance_to_the_next_conduction_band_of_its_spin_eV": 0.09, "hole_mass_mₑ": 3.6, "hole_masses_by_direction_mₑ": {"at 6° from a": 2.1, "along b": 4.6, "at 6° from the normal to the ab plane": 7.1}, "hole_density_of_states_mass_mₑ": 5.1, "effective_density_of_valence_states_at_300_K_per_cm3": 2.9e+20, "distance_to_the_next_valence_band_of_its_spin_eV": 0.07}, "ground_state": {"method": "r²SCAN+U", "program": "dft", "energy_above_hull_meV_per_atom": 48, "magnetic_order": "antiferromagnetic"}, "notes_on_the_results": {"notes": ["The gap of these bands, 0.62 eV, is well under HSE06's, 1.23, but HSE06 can overstate the gaps of such compounds, so either may be the nearer.", "The magnetic cell is twice as large as the crystal's primitive cell. That folds the bands, so the next band can be the same one, brought from another wavevector.", "The remaining notes are on the crystal's structure and ground state.", "The lowest calculated mixture of competing phases rests on the fitted energy of V, with which that metal's compounds are usually off by 0.1 eV for each of its atoms, and seldom by over 0.3. Alloys and other metal-rich compounds of V are left out in r²SCAN+U, and one of them might lower the mixture.", "In its magnetic order, a distortion strains the crystal by up to 0.2% and shifts atoms by up to 0.07 Å, which is averaged out in the structure that is given."], "on_the_method": {"known_error": "We have no test on magnets or on bands as narrow as its holes', whose masses depend strongly on the functional and the U, and whose real carriers often hop as small polarons."}}, "run_times": {"this_property": ["r²SCAN+U single point with band energies, 5 runs (30 atoms, 140 k-points, spin-polarised): from 1.9 min (bands at 98 k-points) to 9.7 min (bands at 320 k-points) on 16 vCPUs (Intel Xeon), summing to 26 min.", "BoltzTraP2, band interpolation and Boltzmann transport (30 atoms, 16 bands, 629 irreducible k-points): 16 s on 4 vCPUs (AMD EPYC).", "Together these used 7.0 vCPU-hours."]}}